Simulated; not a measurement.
{"formula": "In2NpBr4F2", "space_group": "C2/m", "property": "effective masses", "method": {"name": "r²SCAN+rVV10 without spin–orbit coupling or phonons, as the bare bands' conductivity masses, averaged over each edge's carriers at 300 K", "program": "The DFT code and BoltzTraP2 26.3.1", "known_error": "We have no test on magnets or on bands as narrow as its electrons', whose masses depend strongly on the functional, and whose real carriers often hop as small polarons."}, "notes": ["A carrier's mass is the harmonic mean over directions.", "The distance to the next band is the least at one k-point, among the states within 0.1 eV of the edge.", "A density-of-states mass is that of one band with both spins which would hold as many carriers.", "The moments are held in their order, which a real crystal may have lost at 300 K. Another order, even of nearly the same energy, can halve or double a heavy mass.", "Values are capped at 50 mₑ. A heavier mass is only rough, and the interpolation's noise can make it far too light.", "In reality an actinide's 5f bands are much changed by spin–orbit coupling and by correlation, which are left out, so the figures for any edge that is made of them are only a rough guide.", "Coordinates of k are in the reciprocal axes of the conventional cell.", "The remaining notes are on the crystal's structure and ground state.", "A partly filled 5f shell has several states in r²SCAN, and a calculation can end in one that is up to 0.1 eV per atom above the lowest, with another gap and another ranking of the magnetic orders.", "The ground state's moments on neptunium are the spins alone, without the orbital moments that spin–orbit coupling brings. The real moments on neptunium, and their order, may be quite different, or they may vanish.", "r²SCAN puts the filled 5f levels of neptunium too high and the empty ones too low, so the real gap may be much wider than r²SCAN's, as it was by 1.5 to 2 eV in our tests of three dioxides.", "r²SCAN+rVV10 can choose the wrong magnetic order, or give one to a crystal that really has none."], "caution": "Some of these results are doubtful; see the notes after them.", "structure": {"cell": {"a": 11.675, "b": 7.744, "c": 5.719, "beta": 100.49}, "sites": [["In", "4i", 0.3082, 0, 0.6642], ["Np", "2a", 0, 0, 0], ["Br", "8j", 0.1122, 0.2557, 0.7812], ["F", "4i", 0.1414, 0, 0.2871]], "relaxed_in": "r²SCAN+rVV10", "starting_structure": "a calculated one from the Alexandria database"}, "values": {"electron_mass_mₑ": 16, "electron_masses_by_direction_mₑ": {"along b": 6.9, "along [10−1]": 28, "at 25° from the normal to the ab plane": "over 50"}, "electron_density_of_states_mass_mₑ": 12, "effective_density_of_conduction_states_at_300_K_per_cm3": 1e+21, "conduction_bottom_at": "zone-boundary point k = (0.5, 0.5, −0.5)", "distance_to_the_next_conduction_band_of_its_spin_eV": 0.0, "distance_to_the_conduction_bottom_of_the_other_spin_eV": 0.46, "hole_mass_mₑ": 1.4, "hole_masses_by_direction_mₑ": {"at 24° from c": 0.99, "along b": 1.3, "at 6° from [101]": 2.5}, "hole_density_of_states_mass_mₑ": 1.4, "effective_density_of_valence_states_at_300_K_per_cm3": 4.2e+19, "valence_top_at": "zone-boundary point k = (0.5, 0.5, −0.5)", "distance_to_the_next_valence_band_of_its_spin_eV": 0.13, "distance_to_the_valence_top_of_the_other_spin_eV": 0.14}, "ground_state": {"method": "r²SCAN+rVV10", "program": "dft", "energy_above_hull_meV_per_atom": 176, "magnetic_order": "ferromagnetic", "kind_of_order_is_decided_in_this_method": false}, "notes_on_the_results": {"notes": ["Electrons, whose edge lies at the zone-boundary point k = (0.5, 0.5, −0.5): 6.94 mₑ along b, 28.3 along [10−1] and 99 at 25° from the normal to the ab plane, with a harmonic mean of 15.8. Their density-of-states mass, that of one band with both spins which would hold as many carriers as all their valleys do, is 11.7 mₑ. At the edge's own wavevector, the next band of its spin lies 0.08 eV higher. Among the states within 0.1 eV of the edge, that vertical distance falls to zero. The other spin's edge lies about 0.46 eV higher.", "The gap of these bands, 1.37 eV, is well under HSE06's, 2.36, so their edges may be other states than the real ones, or have other shapes.", "The remaining notes are on the crystal's structure and ground state.", "The crystal's relaxation moved far from the starting structure.", "The magnetic order is undecided, since the lowest states are too close to rank with confidence.", "The gap depends on the order: in r²SCAN+rVV10 and on the same k-points, another state, with opposed spins and no net moment, has a gap that is 0.07 eV wider."]}, "run_times": {"this_property": ["r²SCAN+rVV10 single point with band energies, 7 runs (9 atoms, 196 k-points, spin-polarised): from 21 s (bands at 1 k-point) to 89 s (bands at 270 k-points) on 16 vCPUs, summing to 6.1 min.", "BoltzTraP2, band interpolation and Boltzmann transport (9 atoms, 11 bands, 655 irreducible k-points): 44 s on 4 vCPUs (AMD EPYC).", "Together these used 1.7 vCPU-hours."]}}